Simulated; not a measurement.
{"formula": "Lu", "space_group": "P6_3/mmc", "property": "the elastic constants, and the bulk, shear and Young's moduli, in a hybrid", "method": {"name": "small strains in a hybrid, starting from the crystal as relaxed in PBE0", "program": "dft", "run_in": "PBE0", "in_general": "The crystal is strained slightly along each independent direction, in the hybrid that relaxed it and its own magnetic order. Each cell's atoms are relaxed on a coarse k-mesh, and r²SCAN's change of stress on a fine one corrects for that, except in a magnetic or correlated insulator, or where a strain nearly closes r²SCAN's gap. The moduli are Hill's means at 0 K. The DFT code relaxes the crystal and each strained cell's atoms, and gives the stresses. Our own scripts combine them and fit the constants.", "caveats": ["The DFT code strained the relaxed crystal in PBE0. Its largest moment is 0.37 μB. Its stresses are corrected for a coarse k-mesh by runs of r²SCAN."]}, "caution": "Some of these results are doubtful; see the notes after them.", "values": {"bulk_modulus_in_GPa": 49, "shear_modulus_in_GPa": 40, "Young's_modulus_in_GPa": 95}, "structure": {"cell": {"a": 3.521, "c": 5.671}, "sites": [["Lu", "2c", "1/3", "2/3", 0.25]], "relaxed_in": "PBE0", "starting_structure": "a measured one from the Crystallography Open Database"}, "notes_on_the_results": {"notes": ["The DFT code strained the relaxed crystal in PBE0. Its largest moment is 0.37 μB. Its stresses are corrected for a coarse k-mesh by runs of r²SCAN. r²SCAN has next to no gap there, so that correction is rough. With unscreened exchange a metal's shear constants may be further off. HSE06 is poor for d metals. In a magnetic alloy or element, PBE0 has several states of the d orbitals, and one of lower symmetry may lie below this one. In our tests in HSE06 one did in four of eight such metals, by 0.04 to 0.21 eV per atom.", "Elastic constants in GPa (atoms relaxed under strains of about 2%, x along a and y in the plane of a and b): C₁₁ = 103, C₁₂ = 34.0, C₁₃ = 11.3, C₃₃ = 123, C₄₄ = 39.7.", "A polycrystal, by Hill's mean: bulk modulus 49.2 GPa, shear modulus 40.3 GPa, Young's modulus 95.0 GPa, Poisson's ratio 0.18.", "With 1,176 k-points on the coarse mesh in place of 847, the bulk and shear moduli are 49.3 and 39.0 GPa, and single strains' stiffnesses move by up to 6%.", "Held at the hybrid's lattice and not its own, and with its atoms relaxed, r²SCAN gives a bulk modulus of 43.3 GPa and a shear modulus of 34.6 GPa."], "on_the_method": {"caveats": ["With 1,176 k-points on the coarse mesh in place of 847, the bulk and shear moduli are 49.3 and 39.0 GPa, and single strains' stiffnesses move by up to 6%.", "r²SCAN has next to no gap there, so that correction is rough. With unscreened exchange a metal's shear constants may be further off. HSE06 is poor for d metals. In a magnetic alloy or element, PBE0 has several states of the d orbitals, and one of lower symmetry may lie below this one. In our tests in HSE06 one did in four of eight such metals, by 0.04 to 0.21 eV per atom."]}}, "run_times": {"this_calculation": ["r²SCAN relaxation in a fixed cell for the elastic constants, 5 runs (2 atoms, 7,935 k-points, spin-polarised): from 26 s (1 step) to 3.4 min (4 steps) on 16 vCPUs (AMD EPYC), summing to 8.3 min.", "PBE0 relaxation in a fixed cell for the elastic constants, 5 runs (2 atoms, 847 k-points, spin-polarised): from 1.7 min (1 step) to 11 min (2 steps) on 16 vCPUs, summing to 22 min.", "r²SCAN single point for the elastic constants, 12 runs (2 atoms, spin-polarised): from 23 s (847 k-points) to 2.1 min (7,935 k-points) on 4 vCPUs (Intel Xeon), summing to 15 min.", "r²SCAN single point for the elastic constants, 2 runs (2 atoms, 7,935 k-points, spin-polarised): 82 s to 2.2 min each on 16 vCPUs.", "PBE0 single point for the elastic constants, 4 runs (2 atoms, 1,176 k-points, spin-polarised): 6.0 to 14 min each on 16 vCPUs, summing to 38 min.", "Together these used 20 vCPU-hours."]}}